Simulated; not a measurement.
{"series": "Knocking atoms off bare monoclinic HfO₂(-111), then modified (O replaced by 2 F: 1 in the cell, or 0.8 per nm²), along the normal", "what_changes": "the kicked atoms", "about": "These values are gathered from the members' own records, and the series may have further members that aren't given here. A pair of members is compared in the methods that have both. The methods disagree on it if two put it in opposite orders, each by more than any stated margin, and it's otherwise too close to tell if one is within that margin. Signs are counted likewise. A percentage is null where the mean size is within the margin. Agreement between methods doesn't show that they're right.", "quantities": [{"quantity": "the least kick that takes it off, in eV", "methods_and_checks": ["Molecular dynamics in r²SCAN in VASP, on few k-points, with each threshold found to within 3%. Where surfaces are compared, each has one site, chosen for its few bonds to the host, and beside a foreign atom if any is. It needn't be the easiest site. A group's atoms all get the same velocity, and the threshold for a recoil of just one of them could be quite different. A sample was searched again in other functionals. Three thresholds in r²SCAN were checked against electron-beam damage. A threshold's largest part is the energy to free an atom, which was checked by 24 elements' cohesive energies, without zero-point or spin–orbit terms. In r²SCAN those are a mean of 0.36 eV (6%) off, and the differences between elements 0.51 eV (25%), of which 94% have the right sign. The three thresholds meet the marks that were set beforehand, and those differences miss theirs, of 20%. Neither check has a surface of this sort, so it's unchecked."], "members": [{"member": "F from atom 107, with 3 bonds to Hf", "note": "Its own record lists doubts.", "r²SCAN": 7.77}, {"member": "Hf from atom 98, with 7 bonds to F and O", "note": "HfF₂O leaves. After a weaker kick it comes back while moving fast sideways, and might then bounce off. Its own record lists doubts.", "r²SCAN": 20.2}, {"member": "HfF from atom 88, with 8 bonds to Hf and O", "note": "HfFO₂ leaves. Its own record lists doubts.", "r²SCAN": 22.0}, {"member": "HfF from atom 98, with 7 bonds to F, Hf and O", "note": "HfF₂O leaves. After a weaker kick it comes back while moving fast sideways, and might then bounce off. Its own record lists doubts.", "r²SCAN": 18.4}, {"member": "HfF₂ from atom 98, with 8 bonds to Hf and O", "note": "HfF₂O leaves. After a weaker kick it comes back while moving fast sideways, and might then bounce off. Its own record lists doubts.", "r²SCAN": 20.2}]}, {"quantity": "the frozen removal energy, in eV", "methods_and_checks": ["In VASP, on few k-points. The energy to take the kicked atoms far away with every atom frozen, theirs and the slab's, as single points on the r²SCAN structure. The slab and the free atoms are each neutral, and each the lowest that a few starting spins led to. The other methods start from r²SCAN's electronic states, and only rVV10 has long-range dispersion. Nothing relaxes, so it's more than a desorption energy. It can't be measured."], "members": [{"member": "F from atom 107, with 3 bonds to Hf", "note": "Its own record lists doubts.", "r²SCAN": 7.03, "r²SCAN+rVV10": 7.09, "PBEsol": 7.23, "RPBE": 6.57, "HSE06": 6.79}, {"member": "Hf from atom 98, with 7 bonds to F and O", "note": "Its own record lists doubts.", "r²SCAN": 25.57, "r²SCAN+rVV10": 25.9, "PBEsol": 25.48, "RPBE": 23.1, "HSE06": 25.58}, {"member": "HfF from atom 88, with 8 bonds to Hf and O", "note": "Its own record lists doubts.", "r²SCAN": 20.1, "r²SCAN+rVV10": 20.51, "PBEsol": 19.72, "RPBE": 17.39, "HSE06": 20.19}, {"member": "HfF from atom 98, with 7 bonds to F, Hf and O", "note": "Its own record lists doubts.", "r²SCAN": 21.86, "r²SCAN+rVV10": 22.27, "PBEsol": 21.65, "RPBE": 19.09, "HSE06": 21.83}, {"member": "HfF₂ from atom 98, with 8 bonds to Hf and O", "note": "Its own record lists doubts.", "r²SCAN": 21.65, "r²SCAN+rVV10": 22.13, "PBEsol": 21.08, "RPBE": 18.3, "HSE06": 21.72}], "agreement": {"margin": 0.1, "all methods": {"on_each_member's_sign": {"agree": 5, "disagree": 0}, "on_each_pair's_order": {"agree": 10, "disagree": 0}}, "r²SCAN+rVV10 against r²SCAN": {"on_each_member's_sign": {"agree": 5, "disagree": 0}, "on_each_pair's_order": {"agree": 10, "disagree": 0}, "mean_difference": 0.338, "mean_absolute_difference_as_percent_of_the_mean_size": 1.8, "mean_absolute_difference_in_changes_between_members_as_percent_of_their_mean_size": 2.4}, "PBEsol against r²SCAN": {"on_each_member's_sign": {"agree": 5, "disagree": 0}, "on_each_pair's_order": {"agree": 10, "disagree": 0}, "mean_difference": -0.21, "mean_absolute_difference_as_percent_of_the_mean_size": 1.5, "mean_absolute_difference_in_changes_between_members_as_percent_of_their_mean_size": 4.7}, "RPBE against r²SCAN": {"on_each_member's_sign": {"agree": 5, "disagree": 0}, "on_each_pair's_order": {"agree": 10, "disagree": 0}, "mean_difference": -2.35, "mean_absolute_difference_as_percent_of_the_mean_size": 12.2, "mean_absolute_difference_in_changes_between_members_as_percent_of_their_mean_size": 15.7}, "HSE06 against r²SCAN": {"on_each_member's_sign": {"agree": 5, "disagree": 0}, "on_each_pair's_order": {"agree": 10, "disagree": 0}, "mean_difference": -0.02, "mean_absolute_difference_as_percent_of_the_mean_size": 0.5, "mean_absolute_difference_in_changes_between_members_as_percent_of_their_mean_size": 2.0}}}]}